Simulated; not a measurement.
{"film": "amorphous In–Zn oxide (In:Zn = 1:3)", "defect": "an oxygen vacancy", "method": "Plane-wave PAW DFT in VASP 6.6.1, with the potentials In_d, Ga_d_GW, Zn, O and H, at 450 eV, in a periodic amorphous cell of about 72 metal atoms, made self-consistent at the one k-point (¼, ¼, ¼). Each run begins with a rough one in PBEsol, which in a charged cell gives a BRMIX warning, as it starts from neutral atoms. Every run is a single point at a structure that r²SCAN relaxed in our DFT code, in a cell that a learned potential had quenched. A defect's structure is a minimum from a search about one site. It needn't be the lowest there, nor its charge the stable one. The cell has one defect for about 100 O, and a uniform background cancels any charge. Its O are matched to the perfect film's by the least movement, which also names any vacant site, and a distance from the defect is from the nearest of that site and its H. r²SCAN and LAK are meta-GGAs, and HSE06 is a screened hybrid. A shift is a core electron's binding energy, as XPS sees it, less its element's mean in the perfect cell. An initial-state shift has no hole, and is that of the depth of r²SCAN's 1s level, for the metals too. A shift with the hole comes from the cost in total energy of taking an electron from one atom's O 1s, In 3d, Ga 2p or Zn 2p shell and out of the cell, while the valence electrons relax, without spin, and the atoms and the other core electrons are held. That cost less the 1s level's depth is set against its mean over eight O, or two atoms of that metal, drawn at random from the perfect cell, and the difference is added to the initial-state shift. A defect's cell is aligned with the perfect one on the levels of the half of the atoms that lie furthest from the defect. The atoms described are any hydroxyl's O, the nearest metal to any H on metal and, where electrons are trapped, the nearby metal or pair of metals whose spheres gain most s electrons in r²SCAN. Beside an H, those must also match the metals that hold the electrons in our DFT code. If that leaves no O or no metal, the most changed one is added, which is that within 4 Å whose 1s level the defect moves most, up or down. In, Ga and Zn count as bonded to O within 2.65, 2.35 and 2.5 Å, and to H within 2.45, 2.2 and 2.25, and H to O within 1.3.", "film's_making": "The film is modelled by 7 cubic, periodic and stoichiometric cells of 153 atoms, with no surface and no hydrogen of their own. A learned potential cooled each from a melt, at 30 K/ps from 1,900 to 700 K, at no pressure. Most compositions were cooled more slowly, but those like this one then tend to crystallise. 3 more of this film's cells were dropped for beginning to crystallise. r²SCAN relaxed the cells to zero pressure, though a cube keeps a shear stress of about 1 GPa, and aged them: it put a vacancy (neutral, and +2) or a proton at each O, or a hydride beside each metal atom, relaxed, undid that and relaxed again, and kept any form that was over 0.04 eV lower with no O–O or metal–metal bond. A wider search can still find lower ones. A sputtered or ALD film isn't made so, and its structure may differ.", "known_errors": "An initial-state shift can have the wrong sign beside a defect: in our first 450 or so defects, r²SCAN's hole added 0.4 to 1.0 eV at a hydroxyl, and took 0.3 to 1.0 eV from a metal with trapped electrons, 0.2 ± 0.1 from a hydride's metal and 0.1 ± 0.2 from an O beside a vacancy. Beside a charged defect that was alone, with no free carriers, the shifts would be roughly 0.2 eV higher for each positive charge and lower for each negative one, which can be 100% of them, and that isn't added. The few drawn atoms leave the zero of the shifts with a hole unsure by about 0.04 eV, or 8% of a shift of 0.5 eV. In five defects' cells, a cutoff of 600 eV or four k-points moved r²SCAN's shifts by at most 0.01 eV, or 2% of their mean size. Between gases, such shifts were within about 5% of those of PySCF with all electrons, though each metal had only two or three gases. No larger cell was tried, and no second code has repeated a film.", "lab_check": "Against hydroxyls' measured O 1s shifts in eight crystalline hydroxides and oxyhydroxides, r²SCAN's were 14% (0.16 eV) off on average, mostly too small, which passes our bar of 25%. LAK's and HSE06's were 12% off. In amorphous InGaZnO₄, ZnGa₂O₄ and ZnAl₂O₄, seven separations of O 1s from a metal's line, less the same in that metal's own oxide, were 92% (0.23 eV) off in r²SCAN, which misses that bar, though the sources themselves scatter by 0.1 to 0.3 eV. The shifts of metal–metal bonds in GaSe and InSe had the right sign and were 33% too small, but are too few for a test. No shift at a vacancy or a hydride was checked.", "series": "XPS shifts: oxygen vacancies in amorphous In–Zn oxide (In:Zn = 1:3)", "cell": {"name": "cell 1, site 89", "atoms_with_no_defect": "In18 Zn54 O81", "side_Å": 12.35, "film's_density_g/cm³": 6.03}, "charge": "+2", "metals_about_the_vacant_site_in_the_perfect_film": "InZn3", "atoms_within_4_Å_of_the_defect_or_described_below,_by_their_numbers_in_this_cell,_xyz_in_Å": "the vacant site: 0.00 0.00 0.00; In 9: -0.22 -0.88 -1.87; O 139: 1.77 -0.81 -0.92; Zn 63: 2.08 0.52 0.69; Zn 52: 1.17 -1.80 1.69; O 125: -2.27 -0.27 -1.70; O 73: -2.52 0.69 1.18; O 78: 0.57 0.82 -2.89; Zn 58: -1.86 -0.81 2.29; O 105: 0.01 -0.84 2.94; Zn 67: -2.82 1.33 -0.59; O 91: 2.38 2.04 -0.52; O 142: 1.76 1.56 2.35; O 95: 0.16 -3.18 1.09; O 147: -1.18 -2.83 -1.52; O 107: 2.86 -1.07 1.79; Zn 39: 1.41 2.44 -2.18; O 120: -0.88 3.31 1.11; Zn 64: 2.52 0.04 -2.69; Zn 50: -1.73 -3.29 0.26; Zn 30: -1.28 3.50 -0.87; Zn 32: -2.12 2.28 2.39; O 115: -3.02 -2.17 1.27; Zn 53: 3.49 -1.87 -0.32; Zn 49: 0.74 3.26 2.18", "atoms": [{"line": "O 1s of atom 107", "is": "the most changed O within 4 Å", "neighbours_(and_how_many_O_each_metal_has)": "Zn at 1.84 Å (3 O), Zn at 2.01 Å (4 O), Zn at 2.08 Å (4 O), Zn at 2.35 Å (5 O)", "from_the_defect_Å": 3.54, "in_the_perfect_film": "Zn at 1.88 Å (4 O), Zn at 1.91 Å (4 O), Zn at 1.96 Å (4 O)", "moved_from_there_Å": 0.23, "initial-state_shift_in_r²SCAN_eV": 0.23, "of_which_the_change_from_the_perfect_film_eV": 0.86, "shift_with_the_hole_eV": {"r²SCAN": 0.1, "LAK": 0.1, "HSE06": 0.12}}, {"line": "Zn 2p of atom 52", "is": "the most changed metal within 4 Å", "neighbours": "O at 1.82, 1.84 and 1.96 Å; nearest metal Zn at 2.68 Å", "from_the_defect_Å": 2.73, "in_the_perfect_film": "O at 1.88, 1.94, 1.96 and 2.02 Å; nearest metal Zn at 2.86 Å", "moved_from_there_Å": 0.74, "initial-state_shift_in_r²SCAN_eV": 0.99, "of_which_the_change_from_the_perfect_film_eV": 1.3, "shift_with_the_hole_eV": {"r²SCAN": 0.61, "LAK": 0.59, "HSE06": 0.65}}], "other_atoms_within_4_Å": {"columns": "the atom (and its neighbours), its distance from the defect in Å, its initial-state shift in r²SCAN, and the change in that from the perfect film, in eV", "rows": ["In 9 (5 O) 2.07 0.35 0.25", "O 139 (InZn3) 2.15 0.57 0.63", "Zn 63 (4 O) 2.25 0.78 0.44", "O 125 (In2Zn2) 2.85 0.14 0.26", "O 73 (InZn3) 2.87 0.27 0.33", "O 78 (InZn3) 3.06 0.19 0.05", "Zn 58 (4 O) 3.06 0.33 0.16", "O 105 (InZn3) 3.06 0.68 0.26", "Zn 67 (4 O) 3.17 0.67 0.39", "O 91 (Zn4) 3.17 0.12 0.01", "O 142 (InZn3) 3.32 0.34 0.16", "O 95 (Zn4) 3.37 0.51 0.37", "O 147 (In2Zn2) 3.42 0.27 0.10", "Zn 39 (4 O) 3.56 -0.23 0.01", "O 120 (InZn3, was Zn4) 3.60 0.44 -0.21", "Zn 64 (4 O) 3.69 0.53 0.40", "Zn 50 (4 O) 3.73 0.06 0.05", "Zn 30 (4 O) 3.82 0.27 -0.08", "Zn 32 (4 O) 3.93 0.20 -0.10", "O 115 (InZn3) 3.93 0.27 0.12", "Zn 53 (5 O, was 4 O) 3.98 0.26 0.52", "Zn 49 (4 O) 3.99 0.11 -0.09"]}, "initial-state_shifts_in_r²SCAN_of_the_cell's_80_O": {"mean_change_from_the_perfect_film_of_the_12_within_4_Å_eV": 0.24, "greatest_eV": {"here": 0.69, "at_the_same_sites_in_the_perfect_film": 0.66}, "number_over_+0.8_eV": {"here": 0, "at_the_same_sites_in_the_perfect_film": 0}}, "rough_addition_to_the_shifts_beside_the_defect_if_it_were_alone,_with_no_background_or_free_carriers,_as_a_point_charge_in_the_film's_calculated_static_permittivity_eV": 0.41, "mean_seconds_for_one_hole_on_16_vCPUs,_with_the_last_two_starting_from_r²SCAN's_orbitals": {"the start in PBEsol": 139, "r²SCAN": 266, "LAK": 412, "HSE06": 1642}, "run_times": ["r²SCAN ground state, with core levels and field gradients, in VASP, 2 runs (152 to 153 atoms): 373 to 464 s each on 16 vCPUs (AMD EPYC).", "single points with a core hole in r²SCAN, then LAK, then HSE06, in VASP, 2 runs (152 atoms): 2,082 to 2,842 s each on 16 vCPUs (AMD EPYC).", "LAK ground state, with core levels and field gradients, in VASP (152 atoms): 613 s on 16 vCPUs (Intel Xeon).", "HSE06 ground state, with core levels and field gradients, in VASP (152 atoms): 2,625 s on 16 vCPUs (AMD EPYC)."]}